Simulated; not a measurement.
{"formula": "BaNd2Mn2O7", "space_group": "I4/mmm", "property": "vacancy", "of": {"defect": "Nd vacancy", "charge": 0}, "method": {"name": "r²SCAN+U (U = 1.7 eV on Mn) supercell, relaxed in a fixed cell", "program": "our DFT code", "known_error": ""}, "notes": ["It is in a ferromagnetic supercell of 108 atoms that repeats every 11.7 Å.", "No start put an electron or a hole on a chosen atom, so a lower state in which one is trapped may have been missed.", "The 4f electrons of Nd are held in the core, so their moments are left out, and their number can't change beside a vacancy.", "In the compound the chemical potential of Nd is at most its element's, and wherever it is lower, the vacancy costs less by as much.", "The remaining notes are on the crystal's structure and ground state.", "Nd is calculated as trivalent, with its 4f electrons held in the core, so their moment and levels are left out. Its PAW file is pslibrary's, regenerated with an added f projector that was set by agreement with VASP.", "r²SCAN+U can choose the wrong magnetic order, or give one to a crystal that really has none."], "caution": "Some of these results are doubtful; see the notes after them.", "structure": {"cell": {"a": 3.91, "c": 20.527}, "sites": [["Ba", "2a", 0, 0, 0], ["Nd", "4e", 0, 0, 0.1819], ["Mn", "4e", 0, 0, 0.4005], ["O", "2b", 0, 0, 0.5], ["O", "4e", 0, 0, 0.2942], ["O", "8g", 0, 0.5, 0.1077]], "relaxed_in": "r²SCAN+U (U = 1.7 eV on Mn)", "starting_structure": "a calculated one from the Materials Project"}, "values": {"formation_energy_with_its_atom_put_in_its_element_eV": 7.02, "the_same_with_no_atom_moved_eV": 10.28, "element_as": "double hcp Nd (space group P6_3/mmc)", "change_of_net_moment_without_4f_moments_muB": -3.0}, "ground_state": {"method": "r²SCAN+U", "program": "our DFT code", "energy_above_hull_meV_per_atom": 6, "magnetic_order_without_4f_moments": "ferromagnetic", "kind_of_order_is_decided_in_this_method": false}, "notes_on_the_results": {"notes": ["Relaxing moves the nearest atoms: 5 O by 0.14 to 0.27 Å outwards.", "The defect shifts the Fermi level of so small a cell, so the energy can lie 0.5 eV above a lone defect's.", "A learned potential (PET-OMat) finds the crystal itself ready to distort, which may be its own error, so DFT started from the undistorted crystal. Other minima weren't looked for, and one may be lower.", "The remaining notes are on the crystal's structure and ground state.", "The magnetic order is undecided, since the lowest states are too close to rank with confidence.", "The Mn ions lie on a symmetry axis and, by a rough count from the net moment, may have their d level partly filled, and no run started from a Jahn–Teller distortion that alternates from ion to ion. So r²SCAN+U could have missed a gap that needs such a distortion, or an order of the orbitals or charges.", "The crystal comes out as a metal with its U, which suits insulators: a U favours moments, and an order of charges or orbitals that would open a gap can be missed."]}, "run_times": {"this_property": ["The learned potential PET-OMat, relaxations of a supercell with a vacancy (107 atoms, 1 defect position): 96 s on 16 vCPUs (AMD EPYC).", "Our DFT code, r²SCAN+U relaxation in a fixed cell, 2 runs (16 k-points, spin-polarised): 2.0 min (108 atoms, 6 steps) and 3.1 min (107 atoms, 9 steps) on 16 vCPUs (AMD EPYC).", "Our DFT code, r²SCAN+U single point, 3 runs (spin-polarised): from 17 s (12 atoms, 1,125 k-points) to 6.7 min (107 atoms, 5×5×5 k-mesh) on 16 vCPUs (AMD EPYC), summing to 8.6 min.", "Our DFT code, r²SCAN+U single point (12 atoms, 144 k-points, spin-polarised): 16 s on 4 vCPUs (AMD EPYC).", "Together these used 4.1 vCPU-hours.", "Its runs, timed or not, include those on the perfect crystal, but not any shared ones behind its element's energy."]}}